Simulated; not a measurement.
{"formula": "CsCdRuBr6", "space_group": "C2", "property": "magnetic ground state among collinear orders", "method": {"name": "r²SCAN+rVV10", "program": "dft", "known_error": "On insulators without a U in our tests, it told rightly whether a magnet has a net moment or is an antiferromagnet in 124 of 135, missed measured ordered moments by 0.4 μB on average, and gave an order to 9 of 22 that really have none. Its competing phases and elements may have used any of our builds. Put on one zero, their energies agreed within 0.13 meV per atom in nine of ten, but about one magnetic run in fifty ended in another state."}, "notes": ["The moments are spins alone, and a site's is that within a sphere whose radius is about 0.4 of its atom's shortest bond. That holds only a third to three quarters of a 4d or 5d ion's spin.", "Without a U, the gap in r²SCAN+rVV10 of a compound with moments on an open d shell can be several times too narrow."], "caution": "Some of these results are doubtful; see the notes after them.", "structure": {"cell": {"a": 17.412, "b": 11.737, "c": 6.879, "beta": 112.81}, "sites": [["Cs", "2a", 0, 0, 0], ["Cs", "2b", 0, 0.4771, 0.5], ["Cd", "4c", 0.2469, 0.8202, 0.7284], ["Ru", "4c", 0.2488, 0.1556, 0.7635], ["Br", "4c", 0.154, 0.292, 0.8465], ["Br", "4c", 0.1557, 0.1673, 0.38], ["Br", "4c", 0.1574, 0.6612, 0.8495], ["Br", "4c", 0.1581, 0.5074, 0.2941], ["Br", "4c", 0.1591, 0.9971, 0.8036], ["Br", "4c", 0.1617, 0.8084, 0.2992]], "relaxed_in": "r²SCAN+rVV10", "starting_structure": "a calculated one from the Alexandria database"}, "values": {"magnetic_order": "ferromagnetic", "kind_of_order_is_decided_in_this_method": false, "net_moment_μB_per_formula_unit": 1.0, "magnetisation_T": 0.036, "site_moments_μB": {"Ru": 0.77}, "list_of_orders_from_another_structure_or_filling": [{"order": "spins opposed in 2/3 of the Ru–Ru pairs at 6.81 Å and half at 8.07 Å", "energy_meV_per_magnetic_atom": -137}, {"order": "spins opposed in 2/3 of the Ru–Ru pairs at 6.81 Å and all at 8.07 Å", "energy_meV_per_magnetic_atom": -127}, {"order": "spins opposed in 2/3 of the Ru–Ru pairs at 6.81 Å and none at 8.07 Å", "energy_meV_per_magnetic_atom": -127}, {"order": "parallel spins", "energy_meV_per_magnetic_atom": 0}]}, "ground_state": {"method": "r²SCAN+rVV10", "program": "dft", "energy_above_hull_meV_per_atom": 70}, "notes_on_the_results": {"notes": ["Opposed spins lay about as low or lower in the rougher runs, and that order may not have been relaxed in the structure by which parallel spins then gained, so the kind of order isn't decided.", "By their coarse meshes of k-points, the list's energies can be several meV off.", "The crystal's relaxation began in space group P312 with 9 atoms in the primitive cell, and didn't keep that symmetry.", "This is the lowest state found from eight collinear starts. The list's distances and energies, per Ru, are from rougher runs with fewer k-points, on the structure to which parallel spins first relaxed. With the two compared states relaxed and with the full k-points, the best other state lies 1.2 meV per Ru higher. The list leaves out further states, from +65 up. In the list, the state at 0 is a metal.", "Parallel spins gain 153 meV per Ru on leaving the crystal's symmetry, under which the electrons share a degenerate level's orbitals equally. That comes from filling some of those orbitals rather than others, together with the distortion, and mostly from the filling if the atoms hardly move.", "The list is from before parallel spins gained 153 meV per Ru, so its differences hold much of that gain, and aren't couplings of the spins.", "The ground state leaves out spin–orbit coupling, which is strong on Ru, and can change or remove the moments, and with them the order and any gap."]}}